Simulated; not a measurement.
{"formula": "CrRu2Zn", "space_group": "P4/mmm", "property": "magnetic ordering temperature, exchange couplings and magnons", "method": {"name": "r²SCAN linear response, with a classical Monte Carlo", "program": "The DFT code and UppASD 6.0.2"}, "notes": ["The spins are turned slightly, with all the electrons free to relax, and the energy is mapped on E = −Σ J e·e over pairs of unit vectors, so a positive J favours parallel spins.", "The model leaves out anisotropy, which can hold a collinear order against a small gain.", "The Curie–Weiss temperature is much rougher than an ordering temperature, and can have the wrong sign where couplings compete.", "A coupling's neighbours are the number of such pairs that an atom of its first site has, on average.", "The remaining notes are on the crystal's structure and ground state.", "r²SCAN puts the magnetic metals Cr, Fe and Co too low in energy beside many of their compounds, so one that has been made can seem unstable, most of all where that element is among its competing phases.", "r²SCAN can give a metal moments that are too large, or that the real one lacks, and can choose the wrong order."], "caution": "Some of these results are doubtful; see the notes after them.", "structure": {"cell": {"a": 2.922, "c": 6.131}, "sites": [["Cr", "1a", 0, 0, 0], ["Ru", "2h", 0.5, 0.5, 0.2408], ["Zn", "1b", 0, 0, 0.5]], "relaxed_in": "r²SCAN", "starting_structure": "a calculated one from the Alexandria database"}, "values": {"curie_temperature_K": null, "mean_field_temperature_K": null, "curie_weiss_temperature_K": 463, "model_keeps_the_order": false, "magnon_bandwidth_meV": null, "mean_spins_with_what_they_induce_μB": {"Cr": 0.89}, "chief_couplings": [{"pair": "Cr–Cr", "distance_Å": 2.92, "neighbours": 4, "J_meV": 22.4}, {"pair": "Cr–Cr", "distance_Å": 4.13, "neighbours": 4, "J_meV": 1.3}, {"pair": "Cr–Cr", "distance_Å": 5.84, "neighbours": 4, "J_meV": 6.1}, {"pair": "Cr–Cr", "distance_Å": 6.53, "neighbours": 8, "J_meV": -1.1}, {"pair": "Cr–Cr", "distance_Å": 8.47, "neighbours": 8, "J_meV": -0.7}, {"pair": "Cr–Cr", "distance_Å": 8.96, "neighbours": 16, "J_meV": 0.36}]}, "ground_state": {"method": "r²SCAN", "program": "dft", "energy_above_hull_meV_per_atom": 83, "magnetic_order": "ferromagnetic", "kind_of_order_is_decided_in_this_method": false}, "notes_on_the_results": {"notes": ["In this calculation it is a metal. The moment on Ru (0.35 μB) counts as induced, and not as a spin. Induced moments are by Hirshfeld's partitioning.", "All of one atom's couplings add up to: Cr +120 meV. The model fades them out between 12 and 24 Å, and each sum is of the faded ones, though the chief couplings are given whole.", "Cooled in UppASD, the model ends in a spiral or canted state, 0.58 meV per spin below this order. That gain is 1.0% of the cooled state's energy. In that state the Cr–Cr pairs at 8.47 Å that are parallel in this order have a mean cosine of −0.50, and the Cr–Cr pairs at 8.96 Å that are parallel in this order have a mean cosine of −0.50.", "In a classical Monte Carlo (UppASD) the cooled state orders at 298 K, against 468 K in mean field. Since that state isn't the collinear order that was calculated, neither of its temperatures is given as a value. Couplings from small turns may not hold so far from the calculated order, so they suggest only that turning some spins would lower it. In one direction its order has next to no stiffness, since its layers or chains are hardly coupled or since couplings cancel, and a lone layer or chain of such spins never quite orders. So the Monte Carlo's figure is only an estimate: the temperature at which the order spreads across the finite sample that was simulated, or across one of its layers. Whether and where the real crystal orders would depend on its anisotropy and on quantum fluctuations, which are left out.", "The response is on a k-mesh of 1,600 points, with a smearing of 0.1 eV.", "A metal's distant couplings converge slowly. In our test on 142 metals of up to 16 atoms, by the force theorem, a k-mesh 1.5 times as fine, with the couplings faded out by 36 Å, changed the mean-field temperature by a median 1%. It changed those stiffnesses and magnon speeds that we would give as values by a median 3%, and one in ten by over 14%, and it reversed the order's stability against small turns in 9 of the metals.", "The remaining notes are on the crystal's structure and ground state.", "The magnetic order is undecided, since the lowest states are too close to rank with confidence."]}, "run_times": {"this_property": ["r²SCAN single point (4 atoms, 294 k-points, spin-polarised, light settings): 10 s on 4 vCPUs (Intel Xeon).", "r²SCAN single point with exchange couplings (4 atoms, 1,600 k-points, spin-polarised): 6.7 min on 4 vCPUs (Intel Xeon).", "UppASD, classical Heisenberg Monte Carlo temperature scan with the model's ground state (1 spin and 537 couplings per cell, supercells of some thousands of spins): 14 min on 2 vCPUs (AMD EPYC).", "Together these used 55 vCPU-minutes."]}}